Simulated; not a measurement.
{"material": "SrZr₀.₂₅Sn₀.₇₅O₃/Ba₀.₅Sr₀.₅ZrO₃ on SrZr₀.₂₅Sn₀.₇₅O₃(001)", "family": "junctions of perovskite oxides", "design": {"substrate": "SrZr0.25Sn0.75O3", "face": "001", "first": "SrZr0.25Sn0.75O3", "second": "Ba0.5Sr0.5ZrO3"}, "junction": "SrZr₀.₂₅Sn₀.₇₅O₃/Ba₀.₅Sr₀.₅ZrO₃ on SrZr₀.₂₅Sn₀.₇₅O₃(001)", "structure": "perovskite", "substrate": "SrZr₀.₂₅Sn₀.₇₅O₃", "face": "(001)", "method": {"program": "dft", "version": "0.2.0 for most permittivities and relaxations of superlattices", "settings": "PAW at 520 eV. Each layer is relaxed in r²SCAN as a strained bulk crystal. Its band edges are those of a dielectric-dependent hybrid, which is PBE0 with its share of exact exchange set once to the inverse of the layer's electronic permittivity in r²SCAN. r²SCAN adds the shifts from a finer k-mesh and from spin–orbit coupling. The potentials at the atoms of an r²SCAN superlattice line up the two layers, whose middles are held while the interfaces relax, and the barriers are the mean of its two interfaces'."}, "check_against_measurements": {"summary": "The barrier for holes was compared with five measured junctions (Schafranek et al., 2011; Treske et al., 2015; Baniecki et al., 2017; Kim et al., 2019; Hoffmann et al., 2026), which are too few for a verdict. Two of the five are photoemission values that their authors think 0.3 and 0.4 eV too small, and two more junctions were left out since laboratories disagree. Its mean error was 0.58 eV in a value, more than the measured values' mean size of 0.34 eV, and 0.43 eV in a change between two junctions, which beats predicting no change (0.73 eV) only through one of the five. Two barriers calculated as 1.1 eV were measured as 0.16 and 0.30 eV, and one calculated as −0.54 eV as 0.15 eV. HSE06, which hadn't been chosen beforehand, did better on the same five, with 0.37 eV in a value and 0.16 eV in a change. The barrier for electrons did worse than predicting no change, with a mean error of 1.2 eV on six junctions, whose values were derived from valence offsets and gaps, or from tunnelling fits that their authors call underestimates (Kim et al., 2017 and 2019; Cho et al., 2021). Alloys and the gaps are unchecked.", "properties": {"barrier for holes": {"bar": "missed, with too few cases, an error in a change of 0.43 eV, against a bar of 0.35 and 0.73 for predicting no change, and an error in a value of 0.58 eV, against a bar of 0.17", "least_change_taken_as_resolved": "0.75 eV"}}, "failed": {"barrier for electrons": "an error in a change of 0.83 eV, against a bar of 0.13 and 0.27 for predicting no change"}}, "warnings": "An alloy is one small ordered cell, the interfaces are undoped, and the atoms don't vibrate. Whether a layer could be grown, or would relax its strain, separate or take another structure, is untested. Each bulk layer keeps a centre of inversion, so a ferroelectric is calculated unpolarised. The superlattice's free planes can polarise. In five junctions with a titanate, barring their moves in the plane changed the r²SCAN line-up by up to 0.05 eV. Relaxed in the DFT code's r²SCAN, eleven alloys' lattice constants lay from 0.1% below to 0.8% above the interpolated ones, so an alloy's strains can be out by that much. Two B cations in equal amounts are in rock-salt order, whose gap may be far from a random alloy's. The layers share an AO plane at one interface and a BO₂ plane at the other, and the barriers are the mean of the two. Those planes leave no charge even where the cations' valences differ, so any electron gas is left out.", "definitions": "The barrier for electrons is the second layer's conduction edge less the first's, and that for holes is the first's valence edge less the second's. Of the four methods, the last is the result, and the only one that the check against measurements speaks of. The substrate only sets the lattice in the plane. Strain is positive under tension, against a lattice that in an alloy is interpolated linearly between calculated ones.", "barriers_from_the_first_layer_into_the_second_eV": {"r²SCAN": {"electrons": 0.405, "holes": 0.05}, "HSE06": {"electrons": 0.503, "holes": -0.029}, "dielectric-dependent hybrid": {"electrons": 0.448, "holes": -0.167}, "that hybrid with spin–orbit coupling": {"electrons": 0.42, "holes": -0.168}}, "calculated_alignment": "staggered (type II)", "layers": [{"material": "SrZr₀.₂₅Sn₀.₇₅O₃", "is_an_ordered_model_of_an_alloy": true, "strains_along_the_cell_vectors_in_the_plane_percent": [0.0, 0.0], "principal_strains_in_the_plane_percent": [0.0, 0.0], "strain_along_the_growth_percent": -0.04, "mean_bonds_A": {"Zr–O": 2.084, "Sn–O": 2.062}, "mean_B_O_B_angles_degrees": {"in the plane": 158.5, "across the plane": 158.2}, "electronic_permittivity_r2scan": 3.98, "share_of_exact_exchange": 0.251, "orbitals_of_the_edges_r2scan": {"valence": {"O 2p": 0.992, "Sr 4p": 0.005}, "conduction": {"O 2s": 0.23, "O 2p": 0.204, "Zr 5s": 0.027, "Zr 4d": 0.008, "Sn 5s": 0.404, "Sr 4s": 0.008, "Sr 5s": 0.114}}, "gap_eV": {"r²SCAN": 3.616, "HSE06": 4.573, "dielectric-dependent hybrid": 5.323, "that hybrid with spin–orbit coupling": 5.327}, "structure_before_relaxing_A": {"symbols": ["O", "O", "O", "O", "O", "O", "O", "O", "O", "O", "O", "O", "Zr", "Sn", "Sn", "Sn", "Sr", "Sr", "Sr", "Sr"], "cell": [[5.745, 0.0, 0.0], [0.0, 5.745, 0.0], [0.0, 0.0, 8.125]], "positions": [[1.292625, 1.579875, -0.203116], [4.165125, 1.292625, 0.203116], [1.579875, 4.452375, -0.203116], [4.452375, 4.165125, 0.203116], [0.287262, 0.0, 2.03125], [2.585238, 2.8725, 2.03125], [1.292625, 1.579875, 4.265616], [4.165125, 1.292625, 3.859384], [1.579875, 4.452375, 4.265616], [4.452375, 4.165125, 3.859384], [-0.287262, 0.0, 6.09375], [3.159762, 2.8725, 6.09375], [0.0, 0.0, 0.0], [2.8725, 2.8725, 0.0], [0.0, 0.0, 4.0625], [2.8725, 2.8725, 4.0625], [2.8725, 0.0, 2.03125], [0.0, 2.8725, 2.03125], [2.8725, 0.0, 6.09375], [0.0, 2.8725, 6.09375]]}, "structure_after_relaxing_A": {"symbols": ["O", "O", "O", "O", "O", "O", "O", "O", "O", "O", "O", "O", "Zr", "Sn", "Sn", "Sn", "Sr", "Sr", "Sr", "Sr"], "cell": [[5.745, 0.0, 0.0], [0.0, 5.745, 0.0], [-0.003611, 0.019608, 8.12188]], "positions": [[1.25627, 1.65507, 7.849426], [4.105806, 1.256892, 0.273955], [1.635583, 4.507716, 7.847925], [4.485119, 4.109538, 0.272453], [0.366593, 0.072883, 2.052576], [2.472067, 2.963267, 2.04006], [1.257751, 1.624274, 4.354909], [4.126722, 1.269931, 3.760292], [1.614666, 4.494677, 4.361588], [4.483638, 4.140334, 3.766971], [5.374796, -0.053274, 6.069303], [3.269322, 2.801341, 6.081819], [-0.0, 0.0, -0.0], [2.8725, 2.8725, -0.0], [-0.001806, 0.009804, 4.06094], [2.870694, 2.882304, 4.06094], [2.896154, -0.147435, 2.045752], [-0.038123, 2.734685, 2.048978], [2.845235, 0.167043, 6.076128], [0.034511, 3.029924, 6.072902]]}}, {"material": "Ba₀.₅Sr₀.₅ZrO₃", "is_an_ordered_model_of_an_alloy": true, "strains_along_the_cell_vectors_in_the_plane_percent": [-2.3, -2.3], "principal_strains_in_the_plane_percent": [-2.3, -2.3], "strain_along_the_growth_percent": 2.2, "mean_bonds_A": {"Zr–O": 2.089}, "mean_B_O_B_angles_degrees": {"in the plane": 157.5, "across the plane": 180.0}, "electronic_permittivity_r2scan": 4.39, "share_of_exact_exchange": 0.228, "orbitals_of_the_edges_r2scan": {"valence": {"O 2p": 0.978, "Ba 5p": 0.011}, "conduction": {"O 2p": 0.025, "Zr 4d": 0.974}}, "gap_eV": {"r²SCAN": 4.071, "HSE06": 5.047, "dielectric-dependent hybrid": 5.603, "that hybrid with spin–orbit coupling": 5.579}, "structure_before_relaxing_A": {"symbols": ["O", "O", "O", "O", "O", "O", "O", "O", "O", "O", "O", "O", "Zr", "Zr", "Zr", "Zr", "Ba", "Sr", "Ba", "Sr"], "cell": [[5.745, 0.0, 0.0], [0.0, 5.745, 0.0], [0.0, 0.0, 8.43169]], "positions": [[1.292625, 1.579875, -0.210807], [4.165125, 1.292625, 0.210807], [1.579875, 4.452375, -0.210807], [4.452375, 4.165125, 0.210807], [0.28723, 0.0, 2.107922], [2.58527, 2.8725, 2.107922], [1.579875, 1.292625, 4.426652], [4.452375, 1.579875, 4.005038], [1.292625, 4.165125, 4.426652], [4.165125, 4.452375, 4.005038], [-0.28723, 0.0, 6.323767], [3.15973, 2.8725, 6.323767], [0.0, 0.0, 0.0], [2.8725, 2.8725, 0.0], [0.0, 0.0, 4.215845], [2.8725, 2.8725, 4.215845], [2.8725, 0.0, 2.107922], [0.0, 2.8725, 2.107922], [2.8725, 0.0, 6.323767], [0.0, 2.8725, 6.323767]]}, "structure_after_relaxing_A": {"symbols": ["O", "O", "O", "O", "O", "O", "O", "O", "O", "O", "O", "O", "Zr", "Zr", "Zr", "Zr", "Ba", "Sr", "Ba", "Sr"], "cell": [[5.745, 0.0, 0.0], [0.0, 5.745, 0.0], [0.0, 0.001055, 8.497927]], "positions": [[1.131705, 1.741826, 8.498312], [4.043056, 1.170539, -0.000227], [1.701944, 4.575516, 8.498154], [4.613295, 4.004229, -0.000385], [-3.8e-05, 0.000264, 2.124482], [2.872997, 2.872764, 2.124482], [1.701944, 1.171066, 4.248736], [4.613295, 1.741299, 4.249348], [1.131705, 4.004756, 4.248578], [4.043056, 4.574989, 4.24919], [5.745038, 0.000791, 6.373445], [2.872003, 2.873291, 6.373445], [-0.0, 0.0, -0.0], [2.8725, 2.8725, 0.0], [-0.0, 0.000527, 4.248963], [2.8725, 2.873027, 4.248963], [2.872822, 0.000264, 2.124482], [-0.000355, 2.872764, 2.124482], [2.872178, 0.000791, 6.373445], [0.000355, 2.873291, 6.373445]]}}], "superlattice": {"thicknesses_A": {"Ba₀.₅Sr₀.₅ZrO₃": 23.4, "SrZr₀.₂₅Sn₀.₇₅O₃": 26.4}, "atoms_held": [1, 3, 6, 8, 11, 14, 17, 20, 23, 26, 29, 31, 34, 36, 39, 42, 45, 48, 51, 53, 56, 59, 63, 66, 70, 73, 76, 79, 82, 85, 89, 92, 95, 98, 102, 105, 108, 111, 115, 118], "structure_before_relaxing_A": {"symbols": ["O", "O", "O", "O", "O", "O", "O", "O", "O", "O", "O", "O", "O", "O", "O", "O", "O", "O", "O", "O", "O", "O", "O", "O", "O", "O", "O", "O", "O", "O", "O", "O", "O", "Zr", "Zr", "Zr", "Zr", "Zr", "Zr", "Zr", "Zr", "Zr", "Zr", "Zr", "Ba", "Ba", "Ba", "Sr", "Sr", "Sr", "Ba", "Ba", "Sr", "Sr", "Sr", "O", "O", "O", "O", "O", "O", "O", "O", "O", "O", "O", "O", "O", "O", "O", "O", "O", "O", "O", "O", "O", "O", "O", "O", "O", "O", "O", "O", "O", "O", "O", "O", "O", "O", "O", "O", "O", "O", "O", "Zr", "Zr", "Zr", "Sn", "Sn", "Sn", "Sn", "Sn", "Sn", "Sn", "Sn", "Sn", "Sn", "Sr", "Sr", "Sr", "Sr", "Sr", "Sr", "Sr", "Sr", "Sr", "Sr", "Sr", "Sr", "Sr"], "cell": [[5.745, 0.0, 0.0], [0.0, 5.745, 0.0], [-0.011736, 0.066627, 49.765409]], "positions": [[1.131705, 1.740771, 0.000385], [1.131705, 1.741826, 8.498312], [1.131705, 1.742881, 16.996239], [4.043056, 1.171594, 8.4977], [4.043056, 1.172649, 16.995627], [1.701944, 4.574461, 0.000227], [1.701944, 4.575516, 8.498154], [1.701944, 4.576571, 16.996081], [4.613295, 4.005284, 8.497542], [4.613295, 4.006339, 16.995469], [-3.8e-05, 5.745264, 2.124482], [-3.8e-05, 5.746319, 10.622409], [-3.8e-05, 5.747374, 19.120336], [2.872997, 2.872764, 2.124482], [2.872997, 2.873819, 10.622409], [2.872997, 2.874874, 19.120336], [1.701944, 1.171066, 4.248736], [1.701944, 1.172121, 12.746663], [1.701944, 1.173176, 21.24459], [4.613295, 1.741299, 4.249348], [4.613295, 1.742354, 12.747275], [4.613295, 1.743409, 21.245202], [1.131705, 4.004756, 4.248578], [1.131705, 4.005811, 12.746505], [1.131705, 4.006866, 21.244432], [4.043056, 4.574989, 4.24919], [4.043056, 4.576044, 12.747117], [4.043056, 4.577099, 21.245044], [3.8e-05, 5.745791, 6.373445], [3.8e-05, 5.746846, 14.871372], [2.872003, 2.873291, 6.373445], [2.872003, 2.874346, 14.871372], [2.872003, 2.875401, 23.369299], [0.0, 0.0, 0.0], [0.0, 5.746055, 8.497927], [0.0, 5.74711, 16.995854], [2.8725, 2.873555, 8.497927], [2.8725, 2.87461, 16.995854], [0.0, 5.745527, 4.248963], [0.0, 5.746582, 12.74689], [0.0, 5.747637, 21.244817], [2.8725, 2.873027, 4.248963], [2.8725, 2.874082, 12.74689], [2.8725, 2.875137, 21.244817], [2.872822, 5.745264, 2.124482], [2.872822, 5.746319, 10.622409], [2.872822, 5.747374, 19.120336], [-0.000355, 2.872764, 2.124482], [-0.000355, 2.873819, 10.622409], [-0.000355, 2.874874, 19.120336], [2.872178, 5.745791, 6.373445], [2.872178, 5.746846, 14.871372], [0.000355, 2.873291, 6.373445], [0.000355, 2.874346, 14.871372], [0.000355, 2.875401, 23.369299], [1.258978, 1.643265, 25.127315], [1.255367, 1.662873, 33.249195], [1.251756, 1.682481, 41.371075], [4.104903, 1.264695, 25.673724], [4.101292, 1.284303, 33.795604], [4.097681, 1.303911, 41.917484], [4.105806, 1.256892, 0.273955], [1.638291, 4.495911, 25.125814], [1.63468, 4.515519, 33.247694], [1.631069, 4.535127, 41.369574], [4.484216, 4.117341, 25.672222], [4.480605, 4.136949, 33.794102], [4.476994, 4.156557, 41.915982], [4.485119, 4.109538, 0.272453], [0.36569, 0.080686, 27.452345], [0.362079, 0.100294, 35.574225], [0.358468, 0.119902, 43.696105], [2.471164, 2.97107, 27.439829], [2.467553, 2.990678, 35.561709], [2.463942, 3.010286, 43.683589], [1.256848, 1.632077, 29.754678], [1.253237, 1.651685, 37.876558], [1.249626, 1.671293, 45.998438], [4.125819, 1.277734, 29.160061], [4.122208, 1.297342, 37.281941], [4.118597, 1.31695, 45.403821], [1.613763, 4.50248, 29.761357], [1.610152, 4.522088, 37.883237], [1.606541, 4.541696, 46.005117], [4.482735, 4.148137, 29.16674], [4.479124, 4.167745, 37.28862], [4.475513, 4.187353, 45.4105], [5.377504, 5.679921, 23.347192], [5.373893, 5.699529, 31.469072], [5.370282, 5.719137, 39.590952], [5.366671, 5.738745, 47.712832], [3.268419, 2.809144, 31.481588], [3.264808, 2.828752, 39.603468], [3.261197, 2.84836, 47.725348], [-0.000903, 5.752803, 25.399769], [-0.004514, 5.772411, 33.521649], [-0.008125, 5.792019, 41.643529], [2.871597, 2.880303, 25.399769], [2.867986, 2.899911, 33.521649], [2.864375, 2.919519, 41.643529], [2.8725, 2.8725, 0.0], [-0.002709, 5.762607, 29.460709], [-0.00632, 5.782215, 37.582589], [-0.009931, 5.801823, 45.704469], [2.869791, 2.890107, 29.460709], [2.86618, 2.909715, 37.582589], [2.862569, 2.929323, 45.704469], [2.895251, 5.605368, 27.445521], [2.89164, 5.624976, 35.567401], [2.888029, 5.644584, 43.689281], [5.705974, 2.742488, 27.448747], [5.702363, 2.762096, 35.570627], [5.698752, 2.781704, 43.692507], [2.847943, 0.155238, 23.354017], [2.844332, 0.174846, 31.475897], [2.840721, 0.194454, 39.597777], [2.83711, 0.214062, 47.719657], [0.033608, 3.037727, 31.472671], [0.029997, 3.057335, 39.594551], [0.026386, 3.076943, 47.716431]]}, "structure_after_relaxing_A": {"symbols": ["O", "O", "O", "O", "O", "O", "O", "O", "O", "O", "O", "O", "O", "O", "O", "O", "O", "O", "O", "O", "O", "O", "O", "O", "O", "O", "O", "O", "O", "O", "O", "O", "O", "Zr", "Zr", "Zr", "Zr", "Zr", "Zr", "Zr", "Zr", "Zr", "Zr", "Zr", "Ba", "Ba", "Ba", "Sr", "Sr", "Sr", "Ba", "Ba", "Sr", "Sr", "Sr", "O", "O", "O", "O", "O", "O", "O", "O", "O", "O", "O", "O", "O", "O", "O", "O", "O", "O", "O", "O", "O", "O", "O", "O", "O", "O", "O", "O", "O", "O", "O", "O", "O", "O", "O", "O", "O", "O", "O", "Zr", "Zr", "Zr", "Sn", "Sn", "Sn", "Sn", "Sn", "Sn", "Sn", "Sn", "Sn", "Sn", "Sr", "Sr", "Sr", "Sr", "Sr", "Sr", "Sr", "Sr", "Sr", "Sr", "Sr", "Sr", "Sr"], "cell": [[5.745, 0.0, 0.0], [0.0, 5.745, 0.0], [-0.011736, 0.066627, 49.765409]], "positions": [[1.273488, 1.65728, -0.138986], [1.131705, 1.741826, 8.498312], [1.12572, 1.74694, 16.973198], [4.043056, 1.171594, 8.4977], [4.049247, 1.186376, 17.032546], [1.664534, 4.515074, -0.18808], [1.701944, 4.575516, 8.498154], [1.704516, 4.58527, 16.970652], [4.613295, 4.005284, 8.497542], [4.602249, 4.014928, 17.006198], [0.131945, 5.769302, 2.135211], [-3.8e-05, 5.746319, 10.622409], [0.061166, 5.68227, 19.117889], [2.670492, 2.89308, 2.116273], [2.872997, 2.873819, 10.622409], [2.750504, 2.890866, 19.12706], [1.702313, 1.162003, 4.294687], [1.701944, 1.172121, 12.746663], [1.714783, 1.162667, 21.40261], [4.586369, 1.720665, 4.174413], [4.613295, 1.742354, 12.747275], [4.635768, 1.770635, 21.05346], [1.115524, 3.994207, 4.331621], [1.131705, 4.005811, 12.746505], [1.144501, 4.024802, 21.34125], [4.050798, 4.555476, 4.190024], [4.043056, 4.576044, 12.747117], [4.001327, 4.619595, 21.24465], [-0.033199, 5.778535, 6.374023], [3.8e-05, 5.746846, 14.871372], [2.924997, 2.869581, 6.365959], [2.872003, 2.874346, 14.871372], [3.138981, 2.790399, 23.336725], [-0.001071, 0.019112, 0.026296], [0.0, 5.746055, 8.497927], [0.002622, 5.750904, 16.995379], [2.8725, 2.873555, 8.497927], [2.864405, 2.881423, 16.999359], [0.00581, 5.739277, 4.250152], [0.0, 5.746582, 12.74689], [-0.010961, 5.760083, 21.241411], [2.852789, 2.869401, 4.239377], [2.8725, 2.874082, 12.74689], [2.889997, 2.881236, 21.255823], [2.878965, 5.742889, 2.10194], [2.872822, 5.746319, 10.622409], [2.868666, 5.767302, 19.140429], [0.022387, 2.849932, 2.147097], [-0.000355, 2.873819, 10.622409], [0.037434, 2.920232, 19.088228], [2.874877, 5.733376, 6.368342], [2.872178, 5.746846, 14.871372], [-0.029678, 2.846582, 6.375814], [0.000355, 2.874346, 14.871372], [-0.018255, 2.871777, 23.30591], [1.211766, 1.667053, 25.180015], [1.255367, 1.662873, 33.249195], [1.250689, 1.685939, 41.373711], [4.071589, 1.20998, 25.624739], [4.101292, 1.284303, 33.795604], [4.095531, 1.303564, 41.918616], [4.133338, 1.28073, 0.15622], [1.668632, 4.507195, 25.139831], [1.63468, 4.515519, 33.247694], [1.633747, 4.539034, 41.377407], [4.511284, 4.067542, 25.57368], [4.480605, 4.136949, 33.794102], [4.480287, 4.156319, 41.920375], [4.547239, 4.081723, 0.244339], [0.345117, 0.052294, 27.447368], [0.362079, 0.100294, 35.574225], [0.350393, 0.13246, 43.70259], [2.499981, 2.969133, 27.432352], [2.467553, 2.990678, 35.561709], [2.471791, 3.007498, 43.6897], [1.254418, 1.628776, 29.73563], [1.253237, 1.651685, 37.876558], [1.23764, 1.690842, 46.009859], [4.120985, 1.26165, 29.15826], [4.122208, 1.297342, 37.281941], [4.106931, 1.311873, 45.443602], [1.62309, 4.499321, 29.7544], [1.610152, 4.522088, 37.883237], [1.622689, 4.565029, 45.992971], [4.494462, 4.129257, 29.168318], [4.479124, 4.167745, 37.28862], [4.484734, 4.186265, 45.431709], [5.489722, 5.793629, 23.320473], [5.378181, 5.696497, 31.466707], [5.370282, 5.719137, 39.590952], [5.413662, 5.740769, 47.729462], [3.267248, 2.802018, 31.480472], [3.264808, 2.828752, 39.603468], [3.216158, 2.889915, 47.738916], [0.014249, 5.725083, 25.38424], [-0.004514, 5.772411, 33.521649], [-0.008511, 5.794913, 41.646773], [2.861364, 2.850171, 25.387817], [2.867986, 2.899911, 33.521649], [2.865461, 2.921321, 41.646363], [2.899444, 2.901684, 0.028382], [-0.003011, 5.752454, 29.456978], [-0.00632, 5.782215, 37.582589], [-0.003164, 5.805563, 45.715373], [2.87571, 2.882226, 29.457891], [2.86618, 2.909715, 37.582589], [2.858068, 2.938186, 45.714266], [2.889272, 5.593974, 27.440019], [2.89164, 5.624976, 35.567401], [2.888733, 5.648691, 43.698941], [5.713452, 2.726852, 27.4276], [5.702363, 2.762096, 35.570627], [5.699981, 2.785019, 43.70471], [2.907514, 0.038767, 23.350367], [2.845714, 0.171297, 31.474086], [2.840721, 0.194454, 39.597777], [2.857662, 0.217852, 47.725385], [0.036182, 3.033202, 31.466182], [0.029997, 3.057335, 39.594551], [0.016371, 3.068431, 47.764084]]}}, "run_times": ["r²SCAN relaxation of a strained layer in the DFT code, 4 runs (20 atoms): 58 to 136 s each on 16 vCPUs (AMD EPYC, Intel Xeon).", "r²SCAN bands and permittivity of a strained layer in the DFT code, 2 runs (20 atoms): 258 to 264 s each on 16 vCPUs (Intel Xeon).", "r²SCAN, HSE06, dielectric-dependent hybrid and spin–orbit levels of a strained layer in the DFT code, 2 runs (20 atoms): 125 to 160 s each on 16 vCPUs (AMD EPYC).", "r²SCAN relaxation of the superlattice (120 atoms): 246 s on 16 vCPUs (AMD EPYC)."]}